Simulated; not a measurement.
{"material": "amorphous Zr₂Al₂O₇", "defect": "interstitial C", "method": "These results are calculated by density functional theory, in the hybrid HSE06 unless a key names another functional. The film is modelled by 6 periodic cells, with no surface, which were chosen from 8 for a low energy and a wide gap. First the learned potential PET-MAD-S 1.6 quenched them from the melt at about 60 K/ps, with springs to keep hot anions from pairing. r²SCAN then aged each by keeping whichever of over 100 local disturbances lowered it, and r²SCAN+rVV10 relaxed it to zero stress. Plain r²SCAN then relaxed its atoms once more. Each site is a random hollow of a cell. The film only relaxes about the defect, and isn't melted or annealed with it, so an impurity that was there during growth may be bonded otherwise. The search can move the defect by a bond or more, and to another place at each charge. Our plane-wave PAW DFT code relaxed each charge at fixed volume and spin, first in r²SCAN (500 eV) from distorted starts and from the neighbouring charges' structures, and then in HSE06 (450 eV) from the best of those, at Γ. Spin–orbit coupling and zero-point motion are left out. Charged cells have Kumagai and Oba's correction, and vertical levels that of Gake et al., both in our own code, with the film's dielectric constants from perturbation theory in r²SCAN, at Γ in one to three of its cells.", "known_error": "In our tests, mostly on vacancies, H and main-group guests in oxides and nitrides, a site's thermodynamic level in HSE06 moved by 0.05 eV in VASP at the same structures (root mean square), by 0.2 in a cell four times as large, and by 0.2 with 60% more starts, which moved a mean of six sites by 0.1. Most hardly moved, and a few by 1 eV or more. Those starts moved HSE06's vertical levels by 0.4 eV, and formation energies in both HSE06 and r²SCAN by 0.2, apart from two sites in Si₃N₄. Where we compared them, HSE06's gaps of such cells lay from about 1.5 eV under measured ones (SiO₂ and AlN) to about 1 over (Nb₂O₅), so whether a level near an edge is in a real film's gap isn't settled.", "check_against_measurements": "In HSE06, eleven vertical levels in amorphous oxides were 0.9 eV from measured absorption, photoemission and detrapping energies (root mean square), which misses our bar of 0.6, though an absorption also has the attraction that these leave out. The error in a change was 1.2 eV, against 2.1 for predicting none. HSE06's thermodynamic levels in two silicate glasses failed against redox potentials in melts: under 80% of pairs were in order, and changes were worse than predicting none. A melt compensates each charge and these cells don't, and the errors follow the defect's charge, by about 1 eV for each unit.", "definitions": "A level is the Fermi level at which two relaxed charges are equal in energy, whatever barrier lies between them. A vertical level keeps the atoms of its first charge, and has no attraction between electron and hole. Each method's edges are its own highest filled and lowest empty levels of the same cell with nothing added. They can be tail states, and they and the film's own traps can lie on the miscoordinated atoms that a fast quench leaves. U is the level at which a charge gains an electron less that at which it loses one. It is given only at sites where every carrier is on or beside the defect, and the spin on the C changes in both steps with no bond between anions made or broken, so its mean needn't be the difference of the mean levels. A carrier counts as spread if under about half of it lies in a sphere of 15 atoms' volume. So small a cell can't hold a shallow, hydrogen-like state. A state with no unpaired electron is spin-restricted. Each method has its own state of each charge, which is the lowest that it found, except that one with a spread carrier has to be 0.7 eV lower to count, and one with a carrier trapped elsewhere 0.5 eV. Charges that weren't tried can be lower, as the film itself can trap further carriers. A bond is any contact within 0.45 Å of the covalent radii's sum that no third atom bridges at over 80°. Formation energies have the Fermi level at the method's own valence edge, and exchange atoms with graphite. They leave out what the glass itself gained, where undoing the defect shows a gain. If the C held all the change, its formal valence would be the charge. An atom's spin or share is that in its Voronoi cell.", "charges_tried": ["+4", "+3", "+2", "+1", "0", "−1", "−2", "−3", "−4"], "site": "1 of 6", "place_angstrom": [5.49, 4.99, 6.25], "the_host_cells_atoms_by_number_of_bonds_in_r2scan": {"Al": {"4": 6, "5": 12, "6": 2}, "O": {"3": 49, "4": 20, "5": 1}, "Zr": {"5": 1, "6": 5, "7": 11, "8": 3}}, "structure_before_relaxing_made_from_the_r2scan_host": {"lattice_angstrom": [[10.687, 0.014, -0.02], [0.013, 10.925, -0.003], [-0.019, -0.003, 10.468]], "positions_angstrom": {"Al1": [6.76, 8.61, 7.38], "Al2": [6.93, 5.65, 7.02], "Al3": [1.57, 10.05, 5.78], "Al4": [-0.47, 3.11, 3.59], "Al5": [4.49, 10.68, 9.73], "Al6": [6.2, 10.56, 2.06], "Al7": [4.22, 9.47, 6.69], "Al8": [9.28, 9.75, 7.52], "Al9": [1.66, 5.19, 5.63], "Al10": [7.29, 9.53, 4.71], "Al11": [7.59, 9.87, 10.31], "Al12": [4.49, 6.7, 8.56], "Al13": [7.41, 6.09, 4.16], "Al14": [9.52, 4.32, 1.08], "Al15": [3.92, 2.64, 0.07], "Al16": [1.07, 5.98, 2.55], "Al17": [9.47, 0.79, 5.26], "Al18": [6.32, 3.26, 4.87], "Al19": [4.49, 6.58, 5.16], "Al20": [0.92, 8.93, 2.6], "O21": [3.4, 10.61, 5.44], "O22": [5.0, 8.1, 7.64], "O23": [8.96, 2.8, 2.08], "O24": [4.42, 8.3, 1.84], "O25": [9.03, 2.48, 4.87], "O26": [7.28, 6.44, 2.33], "O27": [1.85, 5.67, 0.85], "O28": [8.64, 0.37, 6.73], "O29": [8.76, 5.89, 5.44], "O30": [1.59, 9.46, 4.12], "O31": [7.3, 7.07, 8.02], "O32": [1.84, 4.18, 7.26], "O33": [-0.1, 4.56, 2.58], "O34": [3.35, 9.39, 9.82], "O35": [4.6, 3.74, 5.22], "O36": [5.9, 10.43, 0.28], "O37": [7.5, 9.87, 8.48], "O38": [0.56, 0.66, 5.73], "O39": [7.86, 1.96, 8.69], "O40": [0.34, 3.85, 5.24], "O41": [8.67, 10.65, 4.12], "O42": [4.57, 6.05, 3.49], "O43": [3.37, 0.95, -0.08], "O44": [6.15, 1.55, 5.48], "O45": [7.76, 4.23, 10.83], "O46": [3.23, 2.04, 6.56], "O47": [9.56, 6.17, 0.76], "O48": [4.72, 6.81, 10.28], "O49": [3.39, 5.73, 6.22], "O50": [5.83, 9.82, 3.61], "O51": [10.38, 10.58, 8.75], "O52": [10.85, 1.46, 3.15], "O53": [6.22, 6.38, 5.51], "O54": [2.86, 2.98, 1.46], "O55": [1.32, 1.43, 8.67], "O56": [3.83, 11.28, 2.9], "O57": [-0.14, 3.57, 10.28], "O58": [8.04, 7.96, 3.96], "O59": [2.02, 7.59, 2.29], "O60": [8.65, 0.41, 0.11], "O61": [5.28, 2.63, 3.27], "O62": [5.44, 5.22, 8.05], "O63": [10.5, 7.3, 3.24], "O64": [6.11, 9.84, 6.15], "O65": [4.06, 8.25, 5.14], "O66": [10.73, 9.19, 6.3], "O67": [0.7, 6.62, 6.08], "O68": [2.1, 5.26, 3.86], "O69": [5.67, 2.58, 10.62], "O70": [5.45, 2.52, 7.94], "O71": [8.13, 8.13, -0.07], "O72": [1.08, 8.46, 9.91], "O73": [8.28, 4.87, 8.16], "O74": [7.13, 3.94, 6.31], "O75": [0.46, 0.96, 0.63], "O76": [10.11, 9.51, 1.95], "O77": [4.85, 10.79, 8.02], "O78": [7.09, 1.13, 2.26], "O79": [2.7, 6.63, 8.82], "O80": [5.02, 4.55, 1.55], "O81": [10.09, 2.78, 7.62], "O82": [0.17, 5.92, 8.7], "O83": [8.25, 8.75, 6.21], "O84": [7.69, 9.65, 1.75], "O85": [3.33, 3.76, 9.31], "O86": [1.99, 10.05, 1.59], "O87": [2.6, 2.41, 3.89], "O88": [2.4, 9.23, 7.21], "O89": [7.17, 4.32, 3.7], "O90": [9.74, 8.08, 8.17], "Zr91": [3.94, 3.85, 7.23], "Zr92": [2.01, 1.23, 2.18], "Zr93": [6.78, 3.53, 9.09], "Zr94": [1.47, 4.69, 9.6], "Zr95": [6.59, 0.8, 7.35], "Zr96": [9.14, 0.49, 2.08], "Zr97": [9.2, 3.98, 6.33], "Zr98": [3.71, 4.08, 3.12], "Zr99": [3.67, 9.29, 3.45], "Zr100": [9.92, 1.6, 9.38], "Zr101": [9.8, 7.68, 5.22], "Zr102": [2.82, 7.72, 0.36], "Zr103": [8.96, 6.59, 9.25], "Zr104": [1.26, 2.2, 6.86], "Zr105": [5.43, 6.49, 1.69], "Zr106": [4.16, 1.43, 4.74], "Zr107": [1.51, 10.52, 9.91], "Zr108": [8.81, 7.86, 1.89], "Zr109": [6.8, 3.1, 1.9], "Zr110": [1.06, 7.73, 7.9], "C111": [5.49, 4.99, 6.25]}}, "gap_in_hse06_ev": 5.54, "gap_in_r2scan_ev": 4.32, "levels": [{"charges": "+4/+3", "above_valence_edge_in_hse06_ev": 3.75, "below_conduction_edge_in_hse06_ev": 1.79, "above_valence_edge_in_r2scan_ev": 2.8}, {"charges": "+3/+2", "above_valence_edge_in_hse06_ev": 2.6, "below_conduction_edge_in_hse06_ev": 2.95, "above_valence_edge_in_r2scan_ev": 1.56}, {"charges": "+2/+1", "above_valence_edge_in_hse06_ev": 3.76, "below_conduction_edge_in_hse06_ev": 1.78, "above_valence_edge_in_r2scan_ev": 2.85}, {"charges": "+1/0", "above_valence_edge_in_hse06_ev": 3.08, "below_conduction_edge_in_hse06_ev": 2.47, "above_valence_edge_in_r2scan_ev": 2.52}, {"charges": "0/−1", "above_valence_edge_in_hse06_ev": 3.54, "below_conduction_edge_in_hse06_ev": 2.0, "above_valence_edge_in_r2scan_ev": 2.44}, {"charges": "−1/−2", "above_valence_edge_in_hse06_ev": 3.31, "below_conduction_edge_in_hse06_ev": 2.24, "above_valence_edge_in_r2scan_ev": 2.52}, {"charges": "−2/−3", "above_valence_edge_in_hse06_ev": 4.1, "below_conduction_edge_in_hse06_ev": 1.44, "above_valence_edge_in_r2scan_ev": 3.14}, {"charges": "−3/−4", "above_valence_edge_in_hse06_ev": 3.13, "below_conduction_edge_in_hse06_ev": 2.42, "above_valence_edge_in_r2scan_ev": 2.43}, {"charges": "+4/+2", "above_valence_edge_in_hse06_ev": 3.17, "below_conduction_edge_in_hse06_ev": 2.37, "above_valence_edge_in_r2scan_ev": 2.18}, {"charges": "+2/0", "above_valence_edge_in_hse06_ev": 3.42, "below_conduction_edge_in_hse06_ev": 2.12, "above_valence_edge_in_r2scan_ev": 2.69}, {"charges": "0/−2", "above_valence_edge_in_hse06_ev": 3.42, "below_conduction_edge_in_hse06_ev": 2.12, "above_valence_edge_in_r2scan_ev": 2.48}, {"charges": "−2/−4", "above_valence_edge_in_hse06_ev": 3.62, "below_conduction_edge_in_hse06_ev": 1.93, "above_valence_edge_in_r2scan_ev": 2.78}], "vertical_levels": [{"from_charge": "+3", "to_charge": "+4", "above_valence_edge_in_hse06_ev": 1.17, "below_conduction_edge_in_hse06_ev": 4.37}, {"from_charge": "+3", "to_charge": "+2", "above_valence_edge_in_hse06_ev": 4.73, "below_conduction_edge_in_hse06_ev": 0.81}, {"from_charge": "+2", "to_charge": "+3", "above_valence_edge_in_hse06_ev": -0.32, "below_conduction_edge_in_hse06_ev": 5.86, "notes_on_hse06": ["Here it lies within the valence band."]}, {"from_charge": "+2", "to_charge": "+1", "above_valence_edge_in_hse06_ev": 5.04, "below_conduction_edge_in_hse06_ev": 0.5}, {"from_charge": "+1", "to_charge": "+2", "above_valence_edge_in_hse06_ev": 2.07, "below_conduction_edge_in_hse06_ev": 3.47}, {"from_charge": "+1", "to_charge": "0", "above_valence_edge_in_hse06_ev": 4.94, "below_conduction_edge_in_hse06_ev": 0.61}, {"from_charge": "0", "to_charge": "+1", "above_valence_edge_in_hse06_ev": 1.64, "below_conduction_edge_in_hse06_ev": 3.91}, {"from_charge": "−1", "to_charge": "0", "above_valence_edge_in_hse06_ev": 1.76, "below_conduction_edge_in_hse06_ev": 3.78}, {"from_charge": "−1", "to_charge": "−2", "above_valence_edge_in_hse06_ev": 4.7, "below_conduction_edge_in_hse06_ev": 0.85}, {"from_charge": "−2", "to_charge": "−1", "above_valence_edge_in_hse06_ev": 1.89, "below_conduction_edge_in_hse06_ev": 3.65}, {"from_charge": "−3", "to_charge": "−2", "above_valence_edge_in_hse06_ev": 1.54, "below_conduction_edge_in_hse06_ev": 4.0}, {"from_charge": "−3", "to_charge": "−4", "above_valence_edge_in_hse06_ev": 4.22, "below_conduction_edge_in_hse06_ev": 1.33}, {"from_charge": "−4", "to_charge": "−3", "above_valence_edge_in_hse06_ev": 2.17, "below_conduction_edge_in_hse06_ev": 3.37}], "u_by_charge_in_hse06_ev": {"+3": -1.15, "+2": 1.17, "+1": -0.69, "0": 0.47, "−1": -0.24, "−2": 0.8, "−3": -0.98}, "states_in_hse06": [{"charge": "+4", "unpaired_electrons": 0, "lowest_of_the_charges_tried_at_fermi_levels": "below 3.17 eV", "formation_energy_in_r2scan_ev": -4.53, "correction_included_in_hse06_ev": 1.64, "bonds_of_the_added_C": "O at 1.24, O at 1.29, O at 1.30 Å", "unpaired_electrons_tried_in_either_method": [0], "starts": {"HSE06": 1, "r²SCAN": 10}, "largest_force_ev_per_angstrom": 0.037, "relaxed_positions_of_atoms_that_moved_over_0.15_angstrom": {"Al2": [7.08, 5.84, 7.07], "Al5": [4.51, 10.47, 9.72], "Al12": [4.69, 6.79, 8.72], "Al13": [7.46, 6.31, 4.29], "Al14": [9.48, 4.37, 0.93], "Al15": [3.88, 2.42, -0.15], "Al16": [0.71, 5.91, 2.61], "Al17": [9.72, 0.45, 5.42], "Al18": [7.6, 1.56, 4.09], "Al20": [1.03, 9.02, 2.54], "O23": [8.56, 2.45, 2.68], "O24": [3.95, 8.08, 2.06], "O25": [9.04, 2.31, 5.05], "O27": [2.15, 5.41, 0.95], "O29": [8.62, 5.95, 5.71], "O30": [1.74, 9.31, 4.08], "O31": [7.35, 7.19, 8.17], "O33": [-0.28, 4.34, 2.47], "O34": [3.31, 9.23, 9.77], "O35": [5.15, 3.89, 5.33], "O36": [5.89, 10.25, 0.31], "O38": [0.79, 0.83, 5.67], "O40": [0.21, 3.93, 5.19], "O41": [8.45, 10.89, 4.17], "O42": [4.49, 5.92, 3.48], "O43": [3.37, 0.75, -0.13], "O44": [6.27, 1.48, 5.28], "O45": [7.79, 3.97, 10.94], "O46": [3.32, 2.33, 6.29], "O48": [4.85, 7.04, 10.41], "O49": [3.37, 5.6, 6.06], "O50": [5.87, 9.61, 3.54], "O54": [2.71, 2.87, 1.12], "O59": [1.26, 7.46, 1.87], "O60": [8.53, 0.57, 0.13], "O61": [4.88, 2.93, 3.06], "O63": [10.14, 6.92, 3.47], "O66": [10.46, 9.64, 5.8], "O68": [1.92, 5.31, 3.76], "O71": [8.51, 8.3, -0.07], "O72": [1.05, 8.39, 9.76], "O75": [0.34, 0.82, 0.61], "O76": [10.09, 9.49, 2.36], "O78": [6.6, 1.15, 2.57], "O79": [2.88, 6.5, 8.89], "O80": [5.07, 4.68, 1.34], "O82": [0.31, 5.89, 8.85], "O85": [3.33, 3.62, 9.17], "O87": [2.52, 2.57, 3.66], "O89": [6.97, 4.3, 4.09], "O90": [9.97, 8.03, 7.77], "Zr94": [1.53, 4.55, 9.69], "Zr96": [9.33, 0.42, 1.96], "Zr98": [3.34, 4.24, 2.63], "Zr99": [3.8, 9.37, 3.61], "Zr101": [9.79, 7.71, 5.39], "Zr103": [9.14, 6.77, 9.19], "Zr104": [1.39, 2.22, 6.96], "Zr106": [4.19, 1.65, 4.54], "Zr109": [6.47, 3.1, 1.83], "Zr110": [1.36, 7.54, 7.91], "C111": [6.37, 4.03, 5.2]}}, {"charge": "+3", "unpaired_electrons": 1, "carriers": "on or beside the defect", "formation_energy_in_r2scan_ev": -1.73, "correction_included_in_hse06_ev": 0.94, "bonds_of_the_added_C": "O at 1.33, O at 1.36, O at 1.37 Å", "atoms_with_most_spin": [{"atom": "C111", "spin": 0.51}, {"atom": "O89", "spin": 0.11, "from_the_added_atom_angstrom": 1.4, "bonds": "C at 1.37, Al at 1.89, Zr at 2.42 Å"}], "unpaired_electrons_tried_in_either_method": [1], "starts": {"HSE06": 1, "r²SCAN": 19}, "largest_force_ev_per_angstrom": 0.014, "relaxed_positions_of_atoms_that_moved_over_0.15_angstrom": {"Al2": [7.05, 5.77, 7.02], "Al5": [4.5, 10.53, 9.78], "Al12": [4.66, 6.74, 8.7], "Al13": [7.39, 6.28, 4.26], "Al15": [3.92, 2.5, -0.11], "Al16": [0.81, 5.98, 2.61], "Al17": [9.74, 0.35, 5.44], "Al18": [7.48, 1.51, 4.33], "Al20": [1.02, 9.1, 2.54], "O23": [8.81, 2.84, 2.19], "O24": [4.0, 8.15, 2.05], "O27": [2.2, 5.48, 1.0], "O29": [8.62, 5.93, 5.66], "O30": [1.75, 9.36, 4.08], "O31": [7.34, 7.11, 8.17], "O33": [-0.05, 4.41, 2.47], "O35": [5.12, 3.74, 5.24], "O38": [0.77, 0.81, 5.66], "O41": [8.44, 10.87, 4.24], "O44": [6.14, 1.26, 5.41], "O46": [3.26, 2.28, 6.32], "O48": [4.84, 7.05, 10.39], "O49": [3.4, 5.6, 6.09], "O54": [2.7, 2.95, 1.11], "O59": [1.31, 7.54, 1.88], "O61": [4.93, 2.83, 2.96], "O63": [10.21, 6.98, 3.47], "O66": [10.49, 9.59, 5.84], "O68": [2.0, 5.38, 3.81], "O71": [8.48, 8.25, -0.05], "O74": [7.12, 3.96, 6.14], "O75": [0.34, 0.87, 0.6], "O76": [10.08, 9.56, 2.34], "O78": [6.96, 1.24, 2.6], "O79": [2.85, 6.53, 8.92], "O80": [5.06, 4.72, 1.36], "O82": [0.31, 5.89, 8.93], "O85": [3.36, 3.68, 9.18], "O87": [2.53, 2.62, 3.67], "O89": [6.91, 4.48, 3.93], "O90": [9.93, 7.99, 7.86], "Zr94": [1.55, 4.55, 9.78], "Zr96": [9.28, 0.49, 1.97], "Zr98": [3.4, 4.26, 2.67], "Zr99": [3.81, 9.42, 3.62], "Zr101": [9.78, 7.67, 5.39], "Zr103": [9.09, 6.66, 9.26], "Zr106": [4.17, 1.69, 4.58], "Zr109": [6.57, 3.25, 1.86], "Zr110": [1.31, 7.55, 7.95], "C111": [6.42, 3.77, 4.99]}}, {"charge": "+2", "unpaired_electrons": 0, "carriers": "on or beside the defect", "lowest_of_the_charges_tried_at_fermi_levels": "above 3.17 eV and below 3.42 eV", "formation_energy_in_r2scan_ev": -0.17, "correction_included_in_hse06_ev": 0.58, "bonds_of_the_added_C": "O at 1.27, O at 1.28, Al at 2.01, Zr at 2.76 Å", "other_minima": [{"uncorrected_energy_over_this_in_hse06_ev": 0.09, "unpaired_electrons": 0}], "unpaired_electrons_tried_in_either_method": [0, 2], "starts": {"HSE06": 2, "r²SCAN": 45}, "largest_force_ev_per_angstrom": 0.047, "relaxed_positions_of_atoms_that_moved_over_0.15_angstrom": {"Al2": [7.03, 5.79, 7.0], "Al4": [0.22, 2.92, 3.55], "Al5": [4.61, 10.58, 9.76], "Al6": [6.06, 10.79, 2.24], "Al9": [1.67, 5.2, 5.31], "Al11": [7.6, 9.88, 10.46], "Al13": [7.41, 5.88, 4.18], "Al14": [9.47, 4.19, 0.97], "Al15": [4.02, 2.56, -0.24], "Al16": [0.61, 5.98, 2.3], "Al17": [9.48, 0.62, 5.28], "Al18": [7.46, 2.42, 4.36], "Al20": [0.95, 9.11, 2.62], "O21": [3.41, 10.75, 5.33], "O23": [8.66, 2.62, 1.37], "O24": [3.98, 8.12, 2.03], "O25": [9.23, 2.06, 4.23], "O27": [2.07, 5.54, 0.88], "O29": [8.63, 5.81, 5.7], "O30": [1.64, 9.1, 4.21], "O31": [7.25, 7.09, 8.19], "O32": [1.67, 4.17, 7.35], "O33": [-0.13, 4.26, 2.43], "O35": [5.59, 3.78, 5.68], "O36": [5.94, 10.51, 0.41], "O38": [0.56, 0.57, 5.5], "O41": [8.54, 10.55, 4.21], "O42": [4.51, 5.93, 3.41], "O43": [3.48, 0.9, -0.17], "O44": [6.21, 1.34, 5.26], "O45": [7.67, 4.56, 10.7], "O46": [3.23, 2.61, 5.87], "O47": [9.76, 6.11, 0.87], "O48": [4.7, 7.05, 10.35], "O49": [3.35, 5.54, 5.9], "O50": [5.8, 9.67, 3.61], "O51": [10.43, 10.78, 8.52], "O52": [10.91, 1.36, 2.56], "O54": [2.83, 3.04, 0.96], "O55": [2.13, 1.06, 7.93], "O56": [4.25, 11.41, 2.74], "O59": [1.25, 7.62, 1.79], "O60": [8.81, 0.27, 0.21], "O61": [4.84, 3.06, 3.13], "O63": [10.15, 6.97, 3.41], "O67": [0.53, 6.33, 6.14], "O68": [1.88, 5.44, 3.58], "O71": [8.09, 8.12, 0.15], "O72": [1.12, 8.57, 9.67], "O74": [7.71, 3.19, 6.04], "O75": [0.87, 0.99, 0.07], "O76": [10.04, 9.58, 2.25], "O78": [6.94, 1.42, 2.73], "O80": [5.03, 4.77, 1.28], "O81": [10.26, 2.65, 7.56], "O82": [0.09, 5.78, 8.66], "O84": [7.63, 9.82, 1.89], "O85": [3.37, 3.73, 9.11], "O86": [2.2, 10.14, 1.94], "O87": [2.19, 2.62, 3.38], "O89": [7.36, 4.1, 3.61], "Zr92": [2.09, 1.24, 1.75], "Zr96": [8.99, 0.59, 2.26], "Zr97": [10.06, 4.58, 6.99], "Zr98": [3.32, 4.31, 2.54], "Zr99": [3.7, 9.47, 3.52], "Zr100": [9.79, 1.57, 9.47], "Zr101": [9.66, 7.6, 5.28], "Zr103": [8.89, 6.62, 9.45], "Zr104": [1.34, 2.14, 6.61], "Zr105": [5.4, 6.65, 1.72], "Zr106": [4.37, 1.67, 4.49], "Zr107": [1.74, 10.59, 9.28], "Zr108": [8.76, 7.95, 2.11], "Zr109": [6.63, 3.4, 1.76], "C111": [6.7, 3.94, 6.28]}}, {"charge": "+1", "unpaired_electrons": 1, "carriers": "on or beside the defect", "formation_energy_in_r2scan_ev": 2.68, "correction_included_in_hse06_ev": 0.2, "bonds_of_the_added_C": "O at 1.34, O at 1.36, Al at 2.00, Zr at 2.38 Å", "atoms_with_most_spin": [{"atom": "C111", "spin": 0.43}, {"atom": "O74", "spin": 0.14, "from_the_added_atom_angstrom": 1.4, "bonds": "C at 1.36, Al at 1.81, Zr at 2.51 Å"}, {"atom": "O35", "spin": 0.12, "from_the_added_atom_angstrom": 1.3, "bonds": "C at 1.34, Zr at 2.12, Zr at 2.77 Å"}], "other_minima": [{"uncorrected_energy_over_this_in_hse06_ev": 0.06, "unpaired_electrons": 1}], "unpaired_electrons_tried_in_either_method": [1], "starts": {"HSE06": 2, "r²SCAN": 34}, "largest_force_ev_per_angstrom": 0.046, "relaxed_positions_of_atoms_that_moved_over_0.15_angstrom": {"Al2": [7.01, 5.79, 7.02], "Al4": [0.21, 2.93, 3.5], "Al5": [4.61, 10.56, 9.74], "Al6": [6.06, 10.82, 2.22], "Al9": [1.66, 5.15, 5.38], "Al11": [7.6, 9.9, 10.47], "Al13": [7.39, 5.9, 4.21], "Al14": [9.44, 4.22, 0.98], "Al15": [4.1, 2.52, -0.47], "Al16": [0.63, 5.99, 2.35], "Al17": [9.47, 0.63, 5.28], "Al18": [7.52, 2.59, 4.52], "Al20": [0.95, 9.15, 2.59], "O21": [3.44, 10.76, 5.34], "O23": [8.65, 2.64, 1.4], "O24": [4.02, 8.17, 2.02], "O25": [9.21, 2.05, 4.2], "O27": [2.05, 5.52, 0.91], "O29": [8.6, 5.86, 5.72], "O30": [1.64, 9.18, 4.19], "O31": [7.25, 7.1, 8.19], "O32": [1.65, 4.22, 7.18], "O33": [-0.17, 4.3, 2.43], "O35": [5.69, 3.7, 5.93], "O36": [5.93, 10.52, 0.39], "O38": [0.56, 0.6, 5.48], "O41": [8.58, 10.53, 4.22], "O42": [4.48, 5.97, 3.39], "O43": [3.47, 0.88, -0.26], "O44": [6.34, 1.39, 5.34], "O45": [7.68, 4.59, 10.72], "O46": [3.25, 2.6, 5.81], "O47": [9.77, 6.16, 0.87], "O48": [4.68, 7.04, 10.35], "O49": [3.37, 5.56, 5.91], "O51": [10.43, 10.78, 8.53], "O52": [10.89, 1.37, 2.51], "O54": [3.0, 3.0, 0.94], "O55": [2.13, 1.0, 7.83], "O56": [4.23, 11.45, 2.73], "O58": [7.95, 7.95, 4.09], "O59": [1.29, 7.63, 1.84], "O60": [8.81, 0.29, 0.22], "O61": [4.84, 3.1, 3.24], "O62": [5.34, 5.33, 8.11], "O63": [10.15, 7.0, 3.41], "O67": [0.5, 6.34, 6.12], "O68": [1.87, 5.42, 3.62], "O70": [5.18, 2.47, 8.21], "O71": [8.07, 8.13, 0.15], "O72": [1.12, 8.59, 9.68], "O73": [8.42, 4.94, 8.23], "O74": [7.96, 3.3, 6.12], "O75": [0.9, 1.05, 0.02], "O76": [10.03, 9.58, 2.21], "O78": [6.91, 1.43, 2.73], "O80": [5.06, 4.78, 1.31], "O81": [10.32, 2.65, 7.61], "O84": [7.62, 9.84, 1.9], "O85": [3.23, 3.76, 9.06], "O86": [2.2, 10.15, 1.88], "O87": [2.12, 2.67, 3.3], "O89": [7.35, 4.15, 3.66], "Zr92": [2.13, 1.28, 1.69], "Zr96": [8.96, 0.62, 2.28], "Zr97": [9.98, 4.55, 6.93], "Zr98": [3.32, 4.3, 2.53], "Zr99": [3.69, 9.51, 3.5], "Zr100": [9.79, 1.59, 9.47], "Zr101": [9.66, 7.62, 5.29], "Zr103": [8.9, 6.63, 9.45], "Zr104": [1.35, 2.17, 6.57], "Zr105": [5.41, 6.65, 1.72], "Zr106": [4.48, 1.64, 4.52], "Zr107": [1.75, 10.61, 9.26], "Zr108": [8.75, 7.96, 2.11], "Zr109": [6.64, 3.38, 1.78], "C111": [6.82, 3.83, 6.64]}}, {"charge": "0", "unpaired_electrons": 0, "carriers": "on or beside the defect", "lowest_of_the_charges_tried_at_fermi_levels": "above 3.42 eV and below 3.42 eV", "formation_energy_in_r2scan_ev": 5.2, "bonds_of_the_added_C": "O at 1.38, O at 1.53, Al at 2.16, Zr at 2.20, Zr at 2.30 Å", "other_minima": [{"uncorrected_energy_over_this_in_hse06_ev": 0.33, "unpaired_electrons": 0}, {"uncorrected_energy_over_this_in_hse06_ev": 0.95, "unpaired_electrons": 2}], "unpaired_electrons_tried_in_either_method": [0, 2], "starts": {"HSE06": 3, "r²SCAN": 37}, "largest_force_ev_per_angstrom": 0.032, "relaxed_positions_of_atoms_that_moved_over_0.15_angstrom": {"Al6": [6.1, 10.66, 2.14], "Al9": [1.67, 5.14, 5.47], "Al16": [0.86, 5.99, 2.32], "Al19": [4.63, 6.68, 5.09], "O21": [3.25, 10.57, 5.2], "O24": [4.14, 8.14, 1.87], "O27": [1.9, 5.55, 0.75], "O30": [1.1, 8.89, 4.42], "O33": [-0.1, 4.44, 2.45], "O35": [4.95, 4.01, 5.66], "O43": [3.43, 0.96, -0.25], "O49": [3.45, 5.7, 5.96], "O50": [5.92, 9.54, 3.57], "O52": [10.8, 1.48, 2.96], "O55": [1.36, 1.48, 8.41], "O56": [4.4, 11.28, 2.78], "O59": [1.57, 7.63, 1.88], "O61": [5.2, 2.9, 3.47], "O63": [10.31, 7.08, 3.19], "O66": [10.72, 9.14, 6.51], "O68": [1.96, 5.42, 3.66], "O72": [1.15, 8.58, 9.75], "O75": [0.76, 0.78, 0.41], "O78": [7.01, 1.21, 2.36], "O81": [10.11, 2.7, 7.47], "O86": [2.17, 10.17, 2.42], "O87": [2.58, 2.27, 3.82], "O88": [2.38, 9.42, 7.28], "O90": [9.68, 8.08, 8.31], "Zr91": [3.9, 3.69, 7.38], "Zr98": [3.52, 4.23, 3.0], "Zr99": [3.86, 9.35, 3.45], "Zr101": [9.96, 7.72, 5.14], "Zr102": [2.75, 7.64, 0.24], "Zr104": [1.29, 2.26, 6.57], "Zr107": [1.69, 10.61, 9.42], "C111": [3.66, 4.34, 5.29]}}, {"charge": "−1", "unpaired_electrons": 1, "carriers": "on or beside the defect", "formation_energy_in_r2scan_ev": 7.64, "correction_included_in_hse06_ev": 0.06, "bonds_of_the_added_C": "O at 1.35, Al at 2.00, Zr at 2.27, Zr at 2.34 Å", "atoms_with_most_spin": [{"atom": "C111", "spin": 0.54}, {"atom": "O62", "spin": 0.15, "from_the_added_atom_angstrom": 1.4, "bonds": "C at 1.35, Zr at 2.12, Zr at 2.29 Å"}], "other_minima": [{"uncorrected_energy_over_this_in_hse06_ev": 0.15, "unpaired_electrons": 1}], "unpaired_electrons_tried_in_either_method": [1, 3], "starts": {"HSE06": 2, "r²SCAN": 35}, "largest_force_ev_per_angstrom": 0.016, "relaxed_positions_of_atoms_that_moved_over_0.15_angstrom": {"Al2": [7.19, 5.68, 6.89], "Al12": [4.18, 6.77, 8.28], "Al13": [6.81, 6.15, 3.8], "Al15": [3.93, 2.85, 0.26], "O23": [9.07, 2.71, 2.2], "O26": [7.09, 6.48, 2.02], "O29": [8.84, 5.86, 5.89], "O32": [1.95, 4.2, 7.15], "O34": [3.25, 9.56, 9.8], "O42": [4.92, 6.0, 3.5], "O43": [3.42, 1.09, 0.09], "O45": [7.97, 3.91, 10.9], "O48": [4.41, 7.16, 10.08], "O49": [3.68, 5.93, 6.59], "O54": [2.73, 3.0, 1.58], "O58": [7.92, 7.77, 3.9], "O62": [6.13, 5.44, 9.78], "O68": [2.21, 5.36, 3.97], "O72": [0.97, 8.56, 9.87], "O79": [2.46, 6.68, 8.82], "O80": [4.57, 4.58, 1.39], "Zr91": [4.11, 3.88, 7.36], "Zr101": [9.68, 7.55, 5.25], "Zr102": [2.68, 7.88, 0.35], "Zr105": [5.3, 6.41, 1.21], "Zr109": [6.93, 3.0, 1.94], "C111": [5.5, 5.3, 8.59]}}, {"charge": "−2", "unpaired_electrons": 0, "carriers": "on or beside the defect", "lowest_of_the_charges_tried_at_fermi_levels": "above 3.42 eV and below 3.62 eV", "formation_energy_in_r2scan_ev": 10.16, "correction_included_in_hse06_ev": 0.27, "bonds_of_the_added_C": "O at 1.46, Al at 1.96, Al at 2.06, Zr at 2.21, Zr at 2.22 Å", "unpaired_electrons_tried_in_either_method": [0, 2], "starts": {"HSE06": 1, "r²SCAN": 33}, "largest_force_ev_per_angstrom": 0.043, "relaxed_positions_of_atoms_that_moved_over_0.15_angstrom": {"Al12": [4.29, 6.81, 8.52], "Al15": [3.92, 2.79, 0.22], "O23": [9.05, 2.71, 2.18], "O29": [8.81, 5.84, 5.25], "O31": [7.37, 7.08, 7.79], "O43": [3.38, 1.04, 0.05], "O45": [7.92, 3.92, 10.88], "O48": [4.43, 7.03, 10.27], "O62": [6.31, 5.53, 9.64], "O79": [2.52, 6.7, 8.8], "O80": [4.82, 4.48, 1.44], "Zr91": [4.09, 3.94, 7.39], "Zr102": [2.71, 7.88, 0.42], "Zr103": [8.81, 6.56, 9.2], "Zr105": [5.36, 6.39, 1.47], "C111": [5.49, 5.26, 8.46]}}, {"charge": "−3", "unpaired_electrons": 1, "carriers": "on or beside the defect", "formation_energy_in_r2scan_ev": 13.3, "correction_included_in_hse06_ev": 0.51, "bonds_of_the_added_C": "Al at 1.93, Al at 1.97, Zr at 2.19, Zr at 2.22 Å", "atoms_with_most_spin": [{"atom": "C111", "spin": 0.71}], "unpaired_electrons_tried_in_either_method": [1], "starts": {"HSE06": 1, "r²SCAN": 28}, "largest_force_ev_per_angstrom": 0.014, "relaxed_positions_of_atoms_that_moved_over_0.15_angstrom": {"Al3": [1.54, 10.02, 6.05], "Al6": [6.11, 10.68, 2.16], "Al16": [0.97, 5.93, 2.43], "Al20": [0.89, 8.88, 2.85], "O24": [4.22, 8.15, 1.92], "O26": [7.22, 6.57, 2.4], "O27": [1.8, 5.51, 0.76], "O30": [1.03, 8.98, 4.57], "O34": [3.34, 9.45, 10.0], "O45": [7.65, 4.34, 10.84], "O50": [5.97, 9.63, 3.61], "O51": [10.32, 10.83, 8.72], "O55": [1.96, 0.14, 7.61], "O56": [4.38, 11.28, 2.77], "O57": [-0.38, 3.6, 10.31], "O59": [1.73, 7.58, 2.05], "O62": [3.31, 3.74, 9.3], "O63": [10.4, 7.15, 3.24], "O65": [4.19, 8.19, 5.09], "O66": [10.74, 9.2, 6.67], "O72": [1.14, 8.64, 9.8], "O75": [0.67, 0.79, 0.63], "O81": [10.01, 2.6, 7.47], "O85": [1.19, 2.12, 9.03], "O86": [2.15, 10.14, 2.52], "O88": [2.53, 8.76, 7.01], "O90": [9.72, 8.11, 8.43], "Zr94": [1.37, 4.42, 9.54], "Zr99": [3.9, 9.37, 3.48], "Zr100": [9.8, 1.72, 9.43], "Zr101": [9.97, 7.8, 5.22], "Zr104": [1.3, 1.99, 7.01], "Zr107": [1.61, 10.71, 9.52], "C111": [5.5, 5.17, 8.12]}}, {"charge": "−4", "unpaired_electrons": 0, "carriers": "on or beside the defect", "lowest_of_the_charges_tried_at_fermi_levels": "above 3.62 eV", "formation_energy_in_r2scan_ev": 15.73, "correction_included_in_hse06_ev": 1.09, "bonds_of_the_added_C": "Al at 1.88, Al at 1.91, Zr at 2.10, Zr at 2.11 Å", "unpaired_electrons_tried_in_either_method": [0], "starts": {"HSE06": 1, "r²SCAN": 29}, "largest_force_ev_per_angstrom": 0.015, "relaxed_positions_of_atoms_that_moved_over_0.15_angstrom": {"Al3": [1.56, 10.03, 6.05], "Al6": [6.11, 10.68, 2.14], "Al7": [4.26, 9.32, 6.65], "Al14": [9.37, 4.38, 1.11], "Al16": [0.97, 5.93, 2.39], "Al20": [0.88, 8.87, 2.84], "O24": [4.21, 8.15, 1.96], "O26": [7.22, 6.58, 2.4], "O27": [1.77, 5.5, 0.74], "O29": [8.88, 5.9, 5.32], "O30": [1.05, 8.97, 4.56], "O31": [7.43, 7.07, 7.93], "O34": [3.34, 9.47, 10.02], "O45": [7.64, 4.34, 10.86], "O48": [4.71, 6.98, 10.35], "O49": [3.29, 5.68, 6.08], "O50": [5.97, 9.65, 3.61], "O51": [10.31, 10.83, 8.72], "O55": [1.95, 0.15, 7.6], "O56": [4.37, 11.27, 2.75], "O57": [-0.41, 3.6, 10.29], "O59": [1.73, 7.57, 2.02], "O62": [3.28, 3.73, 9.31], "O63": [10.41, 7.18, 3.21], "O65": [4.22, 8.19, 5.11], "O66": [10.77, 9.2, 6.67], "O72": [1.15, 8.64, 9.78], "O74": [7.25, 3.95, 6.21], "O75": [0.67, 0.78, 0.63], "O81": [10.0, 2.59, 7.43], "O85": [1.17, 2.12, 9.01], "O86": [2.15, 10.12, 2.53], "O88": [2.55, 8.77, 7.01], "O90": [9.74, 8.12, 8.42], "Zr93": [6.65, 3.62, 9.06], "Zr94": [1.35, 4.4, 9.51], "Zr99": [3.9, 9.37, 3.5], "Zr100": [9.76, 1.73, 9.39], "Zr101": [9.98, 7.8, 5.2], "Zr104": [1.31, 2.01, 6.99], "Zr107": [1.6, 10.72, 9.52], "C111": [5.46, 5.11, 8.16]}}]}